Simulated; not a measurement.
{"material": "amorphous SiO₂/largely crystalline HfO₂ with an oxide layer of 75% Ba and 25% Mg", "family": "dipole layers between amorphous silica and largely crystalline hafnia", "design": {"dopant": "Ba", "codopant": "Mg", "share": 25}, "added_cations_1e14_per_cm2": {"Ba": 5.44, "Mg": 1.81}, "method": "Learned potentials made this structure. NEP89 quenched the two films, and PET-MAD relaxed them, and then, with every mass set to 25 u, melted the middle of the stack at 5000 K, held it at 3200 K for 4.5 ps, cooled it to 1400 K in 9 ps and then to 100 K, and relaxed it. r²SCAN at 500 eV (PAW, Γ point, dipole correction) then relaxed it for up to 12 steps, towards 0.12 eV/Å. Atoms tagged 0 stayed where the potentials put them, and those tagged 2 moved as one body. The undoped stacks' and crystalline oxides' values were calculated beforehand in the DFT code, with the same PAW files. A threshold shift is the vacuum step of a blank, which is the same stack with a layer of HfO₂, less this stack's.", "check_against_measurements": "This method missed its check: for six elements, differences between mean shifts were 0.32 V off, where 0.25 was allowed and predicting no change gives 0.44. That supports a large change's direction, and not its size. The other quantities are unchecked. No measured shift was compared for Ba.", "limits": "There is no silicon channel, gate metal or fixed charge, and the layer was put at the interface by hand. The potentials have no explicit long-range electrostatics. PET-MAD's energies favour large dipoles more than r²SCAN's do, so it probably exaggerates differences between layers. The slab's free faces can set its gap. The melt's height is fixed by an assumed volume for each oxide, which the added thickness mostly repeats.", "note": "This is one small glass. Its step scatters from glass to glass by 0.6 to 1.2 V, depending on the layer, so only the mean of many is a prediction. A state's shares are as the DFT code divides it among the atoms, and another division would give other shares.", "zero_of_the_shifts": "The blank only adds HfO₂ to HfO₂, which should shift nothing, yet its vacuum step lies 0.26 ± 0.05 V from that of the stack with no layer, for an unknown cause. So the zero of these shifts is unsure by about that much, and those from the blank were mostly more negative than the measured ones.", "threshold_shift_of_all_cells_V": {"mean": -1.314, "standard_error": 0.082, "cells": 126, "mean_from_the_stack_with_no_layer": -1.048}, "r2SCAN": {"vacuum_step_hafnia_less_silica_eV": -1.799, "slab_gap_eV": 3.175, "highest_filled_state_shares": {"Si": 0.03, "O": 0.94, "Hf": 0.0, "Ba": 0.03, "Mg": 0.0}, "lowest_empty_state_shares": {"Si": 0.0, "O": 0.39, "Hf": 0.61, "Ba": 0.0, "Mg": 0.0}, "threshold_shift_V": -0.053, "largest_force_left_eV_per_angstrom": 0.281, "dopants": {"Ba": {"effective_coordination_number": 5.0, "oxygen_bond_angstrom": 2.654, "share_of_its_oxygens_on_Si": 0.63, "share_of_its_oxygens_on_Hf": 0.37}, "Mg": {"effective_coordination_number": 4.01, "oxygen_bond_angstrom": 2.016, "share_of_its_oxygens_on_Si": 0.38, "share_of_its_oxygens_on_Hf": 0.62}}, "Si_O_Si_bridges": 43, "oxygens_on_one_Si": 10, "O_O_bonds": 0}, "structure_from_the_learned_potentials": {"cell_angstrom": [10.5, 10.5, 29.0], "elements": "Si Si Si O O O O O Si O O O O O O O O O Si O Si O O O Si O O O O O Si O Si O O Si Si O Si Si Si O O O Si O O O Si O O Si O Si Si O O O O O O O O Si O O O Si Si O Si Si Hf O O Hf Hf O Hf O O O O O O Hf O Hf O Hf Hf O O Hf Hf O O O O Hf O O Hf O O O O Hf Hf Hf O Hf O O O O O Hf O O O O O Hf O Hf Hf O Hf O O O Hf O Hf O O O O O Hf O O O O O Ba Ba Ba O O Mg O O Ba Ba O Mg O Ba", "tags": "1010001100100101101101001010101101011000111101100110110100011001010110001221222122211212222212121222111211211122111121211121212211112222212111211111111111111111", "positions_angstrom": [[5.311, 9.482, 10.53], [5.356, 6.507, 5.756], [5.594, 1.59, 9.087], [4.18, 5.397, 5.595], [1.628, 4.806, 5.523], [1.114, 8.47, 7.69], [6.042, 0.165, 9.673], [5.026, 2.524, 10.271], [8.049, 5.33, 5.968], [6.78, 2.412, 8.42], [1.346, 1.547, 14.342], [6.089, 2.103, 5.904], [2.906, 4.525, 7.819], [2.937, 3.328, 11.424], [0.042, 10.028, 5.891], [9.442, 1.603, 13.418], [5.31, 4.293, 12.22], [6.75, 5.894, 5.162], [2.962, 5.601, 9.089], [3.855, 9.92, 10.978], [1.043, 8.726, 6.098], [5.431, 8.098, 9.669], [2.514, 9.02, 5.538], [9.442, 9.755, 8.224], [8.17, 2.115, 12.56], [4.476, 9.098, 7.442], [0.484, 9.864, 13.06], [7.927, 3.803, 6.476], [8.844, 9.178, 11.786], [8.487, 1.21, 6.673], [8.941, 4.637, 11.21], [1.075, 1.451, 11.708], [0.017, 8.71, 8.848], [10.404, 4.955, 11.826], [3.513, 2.834, 5.882], [0.423, 1.05, 13.05], [1.198, 2.624, 15.632], [0.571, 7.324, 5.437], [4.574, 1.642, 6.255], [4.758, 7.742, 8.276], [6.598, 4.538, 13.164], [6.187, 9.052, 11.851], [7.427, 9.409, 14.12], [7.288, 3.081, 13.556], [0.358, 5.767, 5.876], [8.623, 3.026, 11.301], [0.546, 9.36, 10.266], [5.62, 6.753, 7.338], [9.351, 6.058, 8.402], [1.688, 5.78, 10.085], [8.875, 5.058, 9.629], [4.083, 9.208, 5.861], [4.272, 5.123, 9.941], [1.186, 5.998, 11.679], [9.804, 0.37, 7.095], [9.713, 7.381, 9.226], [4.896, 7.964, 5.137], [0.142, 5.61, 7.497], [4.504, 1.344, 7.86], [7.29, 0.817, 12.216], [2.378, 6.022, 12.715], [0.369, 1.413, 7.8], [4.37, 0.25, 5.437], [4.327, 3.87, 10.974], [9.456, 5.36, 5.141], [0.403, 7.438, 11.939], [3.315, 7.041, 8.442], [10.448, 8.953, 11.759], [7.509, 9.696, 12.576], [8.207, 6.273, 7.288], [3.06, 4.377, 6.196], [7.349, 2.369, 6.884], [6.434, 7.473, 18.582], [9.955, 5.092, 23.807], [6.458, 7.899, 23.862], [8.171, 10.035, 19.735], [1.209, 9.05, 23.431], [9.957, 10.342, 23.808], [8.206, 3.8, 23.436], [8.087, 0.84, 18.145], [1.207, 7.58, 22.041], [1.205, 5.056, 21.849], [2.956, 5.092, 23.803], [8.699, 3.356, 18.688], [9.9, 0.898, 20.179], [2.957, 1.217, 22.333], [1.234, 0.563, 18.206], [8.209, 9.049, 23.436], [6.454, 2.65, 23.863], [6.456, 1.213, 22.338], [1.206, 3.8, 23.431], [8.204, 2.329, 22.049], [10.01, 5.913, 19.904], [2.958, 6.466, 22.333], [8.094, 4.881, 19.756], [4.715, 10.306, 21.85], [6.439, 8.892, 20.025], [2.958, 7.902, 23.858], [4.712, 5.057, 21.851], [4.707, 3.8, 23.433], [4.558, 3.463, 18.098], [6.411, 3.697, 19.888], [1.217, 9.798, 19.739], [8.208, 7.579, 22.047], [6.155, 5.204, 14.578], [9.868, 8.848, 19.881], [8.206, 5.053, 21.853], [3.085, 7.354, 18.147], [9.764, 7.369, 18.251], [2.926, 2.179, 18.527], [4.709, 7.581, 22.045], [9.955, 1.214, 22.336], [10.169, 6.665, 16.492], [6.705, 3.056, 16.677], [2.846, 7.292, 16.162], [6.413, 6.216, 20.213], [8.206, 10.304, 21.853], [6.467, 2.252, 18.456], [6.456, 5.09, 23.81], [10.293, 2.139, 16.352], [7.957, 6.041, 18.128], [1.902, 5.622, 17.981], [1.205, 10.306, 21.849], [9.986, 1.824, 18.321], [9.96, 7.902, 23.859], [4.713, 10.064, 19.711], [4.71, 9.05, 23.434], [1.205, 2.329, 22.042], [1.434, 4.853, 19.718], [2.987, 0.893, 20.175], [6.483, 0.929, 20.213], [0.969, 3.123, 18.827], [6.458, 6.464, 22.337], [4.707, 2.331, 22.044], [9.956, 6.465, 22.335], [6.457, 10.34, 23.812], [2.958, 10.343, 23.802], [4.778, 0.948, 18.21], [2.955, 2.652, 23.857], [3.069, 6.218, 20.142], [4.674, 4.807, 19.7], [3.051, 8.874, 19.729], [9.957, 2.652, 23.86], [1.166, 8.27, 18.22], [7.777, 5.275, 12.248], [3.921, 9.838, 14.575], [3.708, 1.21, 12.765], [8.802, 4.437, 15.776], [2.017, 1.517, 9.451], [2.517, 2.277, 16.512], [1.007, 4.169, 15.297], [1.429, 5.895, 16.053], [3.051, 3.628, 20.061], [4.88, 8.646, 17.971], [4.244, 7.493, 13.441], [1.73, 9.64, 15.708], [8.089, 8.587, 18.049], [5.376, 4.477, 16.487], [4.948, 6.025, 17.987], [5.983, 10.329, 15.862]]}, "structure_after_r2SCAN": {"cell_angstrom": [10.5, 10.5, 29.0], "elements": "Si Si Si O O O O O Si O O O O O O O O O Si O Si O O O Si O O O O O Si O Si O O Si Si O Si Si Si O O O Si O O O Si O O Si O Si Si O O O O O O O O Si O O O Si Si O Si Si Hf O O Hf Hf O Hf O O O O O O Hf O Hf O Hf Hf O O Hf Hf O O O O Hf O O Hf O O O O Hf Hf Hf O Hf O O O O O Hf O O O O O Hf O Hf Hf O Hf O O O Hf O Hf O O O O O Hf O O O O O Ba Ba Ba O O Mg O O Ba Ba O Mg O Ba", "tags": "1010001100100101101101001010101101011000111101100110110100011001010110001221222122211212222212121222111211211122111121211121212211112222212111211111111111111111", "positions_angstrom": [[5.385, 9.479, 10.401], [5.356, 6.507, 5.756], [5.633, 1.522, 9.06], [4.18, 5.397, 5.595], [1.628, 4.806, 5.523], [1.114, 8.47, 7.69], [6.204, 0.099, 9.534], [5.094, 2.396, 10.311], [8.049, 5.33, 5.968], [6.78, 2.412, 8.42], [1.699, 1.0, 14.138], [6.089, 2.103, 5.904], [2.906, 4.525, 7.819], [3.101, 3.4, 11.506], [0.042, 10.028, 5.891], [9.797, 1.688, 13.288], [5.54, 4.345, 12.076], [6.75, 5.894, 5.162], [3.09, 5.573, 9.092], [3.93, 10.009, 10.68], [1.043, 8.726, 6.098], [5.49, 8.031, 9.655], [2.514, 9.02, 5.538], [9.442, 9.755, 8.224], [8.5, 1.893, 12.318], [4.476, 9.098, 7.442], [0.3, 9.694, 12.912], [7.927, 3.803, 6.476], [8.845, 8.575, 11.558], [8.487, 1.21, 6.673], [9.184, 4.453, 11.113], [1.377, 1.186, 11.585], [0.017, 8.71, 8.848], [10.638, 4.722, 11.773], [3.513, 2.834, 5.882], [0.638, 0.819, 12.893], [1.768, 2.14, 15.358], [0.571, 7.324, 5.437], [4.574, 1.642, 6.255], [4.758, 7.742, 8.276], [6.856, 4.256, 13.008], [6.196, 9.111, 11.777], [7.652, 9.069, 13.91], [7.359, 2.694, 13.182], [0.358, 5.767, 5.876], [8.913, 2.837, 11.07], [0.595, 9.246, 10.262], [5.62, 6.753, 7.338], [9.351, 6.058, 8.402], [1.968, 5.728, 10.254], [9.006, 4.992, 9.597], [4.083, 9.208, 5.861], [4.444, 5.012, 9.818], [1.374, 5.815, 11.807], [9.804, 0.37, 7.095], [9.712, 7.374, 9.214], [4.896, 7.964, 5.137], [0.142, 5.61, 7.497], [4.504, 1.344, 7.86], [7.916, 0.472, 11.925], [2.341, 5.856, 13.089], [0.369, 1.413, 7.8], [4.37, 0.25, 5.437], [4.485, 3.82, 10.934], [9.456, 5.36, 5.141], [0.594, 7.255, 11.95], [3.315, 7.041, 8.442], [10.458, 8.679, 11.655], [7.701, 9.394, 12.374], [8.207, 6.273, 7.288], [3.06, 4.377, 6.196], [7.349, 2.369, 6.884], [7.14, 6.882, 18.113], [10.671, 4.415, 23.379], [7.174, 7.222, 23.434], [8.894, 9.361, 19.305], [1.924, 8.373, 23.003], [10.673, 9.665, 23.38], [8.922, 3.122, 23.008], [8.81, 0.2, 17.749], [1.923, 6.903, 21.613], [1.921, 4.378, 21.421], [3.672, 4.415, 23.374], [9.318, 2.682, 18.39], [10.626, 0.218, 19.785], [3.673, 0.539, 21.904], [1.886, -0.021, 17.75], [8.925, 8.372, 23.008], [7.17, 1.972, 23.435], [7.172, 0.536, 21.91], [1.922, 3.123, 23.002], [8.92, 1.651, 21.621], [10.696, 5.28, 19.497], [3.674, 5.789, 21.904], [8.774, 4.294, 19.333], [5.431, 9.628, 21.422], [7.141, 8.249, 19.585], [3.674, 7.225, 23.43], [5.428, 4.379, 21.423], [5.423, 3.122, 23.005], [5.192, 2.891, 17.686], [7.08, 3.102, 19.47], [1.917, 9.195, 19.289], [8.923, 6.902, 21.618], [6.533, 4.824, 14.473], [10.599, 8.182, 19.45], [8.922, 4.376, 21.424], [3.718, 6.758, 17.657], [10.513, 6.729, 17.778], [3.602, 1.599, 18.151], [5.425, 6.903, 21.616], [10.67, 0.536, 21.907], [10.862, 6.265, 15.922], [7.372, 2.493, 16.305], [3.531, 6.771, 15.687], [7.125, 5.61, 19.764], [8.922, 9.626, 21.425], [7.242, 1.652, 18.076], [7.172, 4.413, 23.382], [10.857, 1.754, 16.084], [8.679, 5.401, 17.657], [2.434, 5.132, 17.553], [1.921, 9.628, 21.42], [10.662, 1.224, 17.984], [10.676, 7.224, 23.431], [5.414, 9.43, 19.278], [5.426, 8.373, 23.005], [1.92, 1.652, 21.613], [2.114, 4.279, 19.286], [3.652, 0.244, 19.752], [7.203, 0.279, 19.794], [1.631, 2.527, 18.488], [7.174, 5.786, 21.908], [5.423, 1.653, 21.615], [10.672, 5.788, 21.906], [7.173, 9.663, 23.383], [3.674, 9.665, 23.373], [5.453, 0.4, 17.868], [3.671, 1.975, 23.428], [3.76, 5.594, 19.714], [5.351, 4.206, 19.278], [3.749, 8.244, 19.259], [10.673, 1.974, 23.432], [1.848, 7.75, 17.73], [8.081, 5.015, 12.215], [4.067, 9.401, 14.193], [3.882, 1.035, 12.63], [9.434, 3.927, 15.329], [2.068, 1.79, 9.329], [3.144, 1.789, 16.132], [1.614, 3.634, 14.867], [2.066, 5.493, 15.103], [3.731, 3.022, 19.654], [5.606, 8.098, 17.515], [4.711, 7.13, 13.331], [1.864, 8.942, 15.254], [8.838, 7.944, 17.646], [6.015, 3.937, 16.188], [5.608, 5.459, 17.579], [6.06, 9.996, 15.493]]}, "run_times": ["melt and quench of 2 cells with the learned potential PET-MAD, 64 runs (160 atoms): 1,938 to 5,224 s each on 4 vCPUs (AMD EPYC, Intel Xeon).", "r²SCAN relaxation, 127 runs (160 atoms): 118 to 1,087 s each on 16 vCPUs (AMD EPYC, Intel Xeon).", "HSE06 single point, 4 runs (160 atoms): 480 to 941 s each on 16 vCPUs (AMD EPYC, Intel Xeon)."]}